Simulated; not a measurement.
{"formula": "VMn5Ga2", "space_group": "I4/mmm", "property": "plasma frequency and Fermi velocity", "method": {"name": "r²SCAN", "program": "The DFT code and BoltzTraP2 26.3.1", "known_error": "In our tests on 28 metals, its plasma frequencies missed the measured ones by 13% in the median and were mostly too high, most of all in the magnets Fe and FeSn, at 1.7 and 2.6 times the measured."}, "notes": ["BoltzTraP2 interpolated the bands from 444 irreducible k-points. The sums over the Fermi surface are at 300 K, without spin–orbit coupling. The plasma frequency is Drude's, unscreened. All electrons are taken to have one mean free path λ, which isn't calculated. Correlations that make electrons heavier are left out.", "These are the figures of the magnetic order that is given, and can change much with that order.", "The remaining notes are on the crystal's structure and ground state.", "r²SCAN can give a metal moments that are too large, or that the real one lacks, and can choose the wrong order.", "r²SCAN's large moments on Mn made several metals' volumes over 5% too large in our tests."], "values": {"plasma_frequency_eV": 3.44, "rms_fermi_velocity_1e5_m_per_s": 3.64, "resistivity_times_mean_free_path_1e-16_ohm_m2": 18.2, "lowest_plasma_frequency_eV": 2.91, "highest_plasma_frequency_eV": 3.67, "resistivity_times_mean_free_path_along_best_axis_1e-16_ohm_m2": 17.4, "resistivity_times_mean_free_path_along_worst_axis_1e-16_ohm_m2": 20.1, "spin_polarisation_of_current_percent": 72}, "structure": {"cell": {"a": 4.401, "c": 11.83}, "sites": [["V", "2a", 0, 0, 0], ["Mn", "2b", 0, 0, 0.5], ["Mn", "8g", 0, 0.5, 0.1227], ["Ga", "4e", 0, 0, 0.2484]], "relaxed_in": "r²SCAN", "starting_structure": "a calculated one from the Alexandria database"}, "ground_state": {"method": "r²SCAN", "program": "dft", "energy_above_hull_meV_per_atom": 52, "magnetic_order": "ferrimagnetic"}, "notes_on_the_results": {"notes": ["The plasma frequency is 3.67 eV in the ab plane and 2.91 along c, with a root mean square of 3.44.", "The resistivity times λ is 17.4 × 10⁻¹⁶ Ω m² in the ab plane and 20.1 along c, with a harmonic mean of 18.2.", "The mean plasma frequency is 3.18 eV for the majority spin and 1.29 eV for the minority spin, which add in squares. In these sums the two spins have 0.24 and 0.24 states per eV and atom, with root-mean-square velocities of 4.77 and 1.94 × 10⁵ m/s. With one relaxation time, the current's spin polarisation is 72%, in favour of the majority spin."]}, "run_times": {"this_property": ["r²SCAN single point with band energies, 5 runs (8 atoms, 864 k-points, spin-polarised): from 17 s (bands at 87 k-points) to 28 s (bands at 320 k-points) on 16 vCPUs (AMD EPYC), summing to 1.9 min.", "BoltzTraP2, band interpolation and Boltzmann transport, 3 runs (8 atoms, 10 bands): from 6 s (87 irreducible k-points) to 9 s (444 irreducible k-points) on 4 vCPUs (AMD EPYC), summing to 21 s.", "Together these used 31 vCPU-minutes."]}}